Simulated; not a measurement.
{"formula": "Mn3V2O8", "space_group": "Cmce", "property": "shifts of the vibrations at Γ with pressure", "method": {"name": "harmonic modes at Γ, from force constants by displacements in r²SCAN+U, in cells with 2% less and more volume, with the shape and atoms relaxed, in the same magnetic order", "program": "The DFT code, with our own scripts for the modes and their slopes", "known_error": "We haven't tested a magnet's slopes against measurement, but in 14 insulators without moments, half of 62 measured slopes, all under 10 cm⁻¹ per GPa, were met within 0.4."}, "notes": ["A Grüneisen parameter is −d ln ν/d ln V, and a slope is that times the frequency over the bulk modulus, both at zero pressure and 0 K.", "In our tests, two codes' Grüneisen parameters differed by up to 0.15 for lines above 170 cm⁻¹, and mostly by up to 0.4 for those from 90 to 150, and none under 90 was compared. For a line near 90 cm⁻¹ that pressure softens fast, they were −5.9 and −4.4.", "Polar modes are taken at their transverse frequencies.", "The remaining notes are on the crystal's structure and ground state.", "A non-collinear magnetic order, of which none was calculated, may be lower.", "In our tests on oxides of divalent Mn or Ni, the gap in r²SCAN with a U was mostly too narrow, by up to 1.8 eV.", "r²SCAN+U can choose the wrong magnetic order, or give one to a crystal that really has none."], "caution": "The crystal's structure or ground state is in some doubt; see the notes after the results.", "values": {"highest_mode_slope_cm-1_per_GPa": 2.3, "highest_mode_gruneisen_parameter": 0.3, "least_gruneisen_parameter_of_modes_from_50_cm-1": -0.1, "modes": [{"frequency_cm-1": 108, "symmetry": "Ag", "allowed_in": "Raman", "gruneisen_parameter": -0.1, "slope_cm-1_per_GPa": -0.1, "kinetic_energy_and_motion": "Mn 52%, O 25%, V 23%"}, {"frequency_cm-1": 110, "symmetry": "B1u", "allowed_in": "infrared", "gruneisen_parameter": 1.3, "slope_cm-1_per_GPa": 1.3, "kinetic_energy_and_motion": "Mn 88%"}, {"frequency_cm-1": 110, "symmetry": "B1g", "allowed_in": "Raman", "gruneisen_parameter": 0.6, "slope_cm-1_per_GPa": 0.6, "kinetic_energy_and_motion": "Mn 62%, O 24%"}, {"frequency_cm-1": 112, "symmetry": "B3u", "allowed_in": "infrared", "gruneisen_parameter": 1.1, "slope_cm-1_per_GPa": 1.1, "kinetic_energy_and_motion": "Mn 88%"}, {"frequency_cm-1": 121, "symmetry": "Au", "allowed_in": "neither Raman nor infrared", "gruneisen_parameter": 0.8, "slope_cm-1_per_GPa": 0.9, "kinetic_energy_and_motion": "Mn 72%"}, {"frequency_cm-1": 123, "symmetry": "B2g", "allowed_in": "Raman", "gruneisen_parameter": 1.5, "slope_cm-1_per_GPa": 1.6, "kinetic_energy_and_motion": "Mn 61%, O 20%, V 19%"}, {"frequency_cm-1": 127, "symmetry": "Au", "allowed_in": "neither Raman nor infrared", "gruneisen_parameter": 1.2, "slope_cm-1_per_GPa": 1.4, "kinetic_energy_and_motion": "Mn 66%, O 18%, V 17%"}, {"frequency_cm-1": 133, "symmetry": "B2u", "allowed_in": "infrared", "gruneisen_parameter": 1.1, "slope_cm-1_per_GPa": 1.3, "kinetic_energy_and_motion": "Mn 78%, O 19%"}, {"frequency_cm-1": 139, "symmetry": "B1g", "allowed_in": "Raman", "gruneisen_parameter": 1.1, "slope_cm-1_per_GPa": 1.4, "kinetic_energy_and_motion": "Mn 85%"}, {"frequency_cm-1": 142, "symmetry": "B1g", "allowed_in": "Raman", "gruneisen_parameter": 1.4, "slope_cm-1_per_GPa": 1.8, "kinetic_energy_and_motion": "O 54%, V 28%, Mn 18%"}, {"frequency_cm-1": 162, "symmetry": "B1u", "allowed_in": "infrared", "gruneisen_parameter": 0.9, "slope_cm-1_per_GPa": 1.2, "kinetic_energy_and_motion": "O 39%, V 37%, Mn 24%; shifts VO₄ groups"}, {"frequency_cm-1": 162, "symmetry": "B3g", "allowed_in": "Raman", "gruneisen_parameter": -0.1, "slope_cm-1_per_GPa": -0.2, "kinetic_energy_and_motion": "Mn 60%, V 20%, O 20%"}, {"frequency_cm-1": 163, "symmetry": "B2g", "allowed_in": "Raman", "gruneisen_parameter": 1.3, "slope_cm-1_per_GPa": 1.9, "kinetic_energy_and_motion": "O 50%, V 26%, Mn 24%"}, {"frequency_cm-1": 171, "symmetry": "B3u", "allowed_in": "infrared", "gruneisen_parameter": 1.28, "slope_cm-1_per_GPa": 1.9, "kinetic_energy_and_motion": "Mn 62%, O 21%, V 16%"}, {"frequency_cm-1": 174, "symmetry": "B2u", "allowed_in": "infrared", "gruneisen_parameter": 0.33, "slope_cm-1_per_GPa": 0.5, "kinetic_energy_and_motion": "Mn 42%, V 32%, O 26%"}, {"frequency_cm-1": 180, "symmetry": "Ag", "allowed_in": "Raman", "gruneisen_parameter": 1.8, "slope_cm-1_per_GPa": 2.9, "kinetic_energy_and_motion": "O 49%, V 44%; shifts VO₄ groups"}, {"frequency_cm-1": 191, "symmetry": "B1u", "allowed_in": "infrared", "gruneisen_parameter": 0.45, "slope_cm-1_per_GPa": 0.8, "kinetic_energy_and_motion": "Mn 57%, O 40%"}, {"frequency_cm-1": 193, "symmetry": "B3g", "allowed_in": "Raman", "gruneisen_parameter": 0.31, "slope_cm-1_per_GPa": 0.5, "kinetic_energy_and_motion": "V 40%, Mn 33%, O 27%; shifts VO₄ groups"}, {"frequency_cm-1": 198, "symmetry": "B3u", "allowed_in": "infrared", "gruneisen_parameter": 2.31, "slope_cm-1_per_GPa": 4.1, "kinetic_energy_and_motion": "Mn 79%, O 19%"}, {"frequency_cm-1": 199, "symmetry": "B2u", "allowed_in": "infrared", "gruneisen_parameter": 1.39, "slope_cm-1_per_GPa": 2.5, "kinetic_energy_and_motion": "Mn 43%, O 38%, V 19%"}, {"frequency_cm-1": 209, "symmetry": "B3g", "allowed_in": "Raman", "gruneisen_parameter": 0.41, "slope_cm-1_per_GPa": 0.8, "kinetic_energy_and_motion": "O 76%, Mn 17%"}, {"frequency_cm-1": 210, "symmetry": "Au", "allowed_in": "neither Raman nor infrared", "gruneisen_parameter": 2.18, "slope_cm-1_per_GPa": 4.1, "kinetic_energy_and_motion": "Mn 44%, O 40%, V 16%"}, {"frequency_cm-1": 226, "symmetry": "B1u", "allowed_in": "infrared", "gruneisen_parameter": 1.52, "slope_cm-1_per_GPa": 3.1, "kinetic_energy_and_motion": "Mn 69%, O 19%"}, {"frequency_cm-1": 234, "symmetry": "B2g", "allowed_in": "Raman", "gruneisen_parameter": 2.18, "slope_cm-1_per_GPa": 4.5, "kinetic_energy_and_motion": "O 95%; turns VO₄ groups"}, {"frequency_cm-1": 237, "symmetry": "B1g", "allowed_in": "Raman", "gruneisen_parameter": 1.68, "slope_cm-1_per_GPa": 3.5, "kinetic_energy_and_motion": "O 96%; turns VO₄ groups"}, {"frequency_cm-1": 239, "symmetry": "B3g", "allowed_in": "Raman", "gruneisen_parameter": 1.12, "slope_cm-1_per_GPa": 2.4, "kinetic_energy_and_motion": "V 34%, O 33%, Mn 32%"}, {"frequency_cm-1": 250, "symmetry": "Ag", "allowed_in": "Raman", "gruneisen_parameter": 0.57, "slope_cm-1_per_GPa": 1.3, "kinetic_energy_and_motion": "O 63%, V 29%"}, {"frequency_cm-1": 251, "symmetry": "B2u", "allowed_in": "infrared", "gruneisen_parameter": 1.32, "slope_cm-1_per_GPa": 2.9, "kinetic_energy_and_motion": "Mn 60%, O 36%"}, {"frequency_cm-1": 257, "symmetry": "B2g", "allowed_in": "Raman", "gruneisen_parameter": 1.48, "slope_cm-1_per_GPa": 3.4, "kinetic_energy_and_motion": "O 83%"}, {"frequency_cm-1": 269, "symmetry": "B1u", "allowed_in": "infrared", "gruneisen_parameter": 0.53, "slope_cm-1_per_GPa": 1.3, "kinetic_energy_and_motion": "Mn 51%, O 41%"}, {"frequency_cm-1": 276, "symmetry": "B3u", "allowed_in": "infrared", "gruneisen_parameter": 1.24, "slope_cm-1_per_GPa": 3.0, "kinetic_energy_and_motion": "O 86%; turns VO₄ groups"}, {"frequency_cm-1": 280, "symmetry": "B1g", "allowed_in": "Raman", "gruneisen_parameter": 1.7, "slope_cm-1_per_GPa": 4.2, "kinetic_energy_and_motion": "O 80%, Mn 18%; stretches Mn–O"}, {"frequency_cm-1": 283, "symmetry": "B2u", "allowed_in": "infrared", "gruneisen_parameter": 1.84, "slope_cm-1_per_GPa": 4.6, "kinetic_energy_and_motion": "O 70%, Mn 17%; stretches Mn–O"}, {"frequency_cm-1": 283, "symmetry": "Ag", "allowed_in": "Raman", "gruneisen_parameter": 2.01, "slope_cm-1_per_GPa": 5.1, "kinetic_energy_and_motion": "O 55%, Mn 30%, V 15%; stretches Mn–O"}, {"frequency_cm-1": 285, "symmetry": "Au", "allowed_in": "neither Raman nor infrared", "gruneisen_parameter": 1.74, "slope_cm-1_per_GPa": 4.4, "kinetic_energy_and_motion": "O 77%; turns VO₄ groups"}, {"frequency_cm-1": 298, "symmetry": "B3u", "allowed_in": "infrared", "gruneisen_parameter": 1.84, "slope_cm-1_per_GPa": 4.9, "kinetic_energy_and_motion": "O 83%; turns VO₄ groups"}, {"frequency_cm-1": 302, "symmetry": "B1u", "allowed_in": "infrared", "gruneisen_parameter": 2.31, "slope_cm-1_per_GPa": 6.2, "kinetic_energy_and_motion": "Mn 46%, O 41%; stretches Mn–O"}, {"frequency_cm-1": 302, "symmetry": "B3g", "allowed_in": "Raman", "gruneisen_parameter": 2.43, "slope_cm-1_per_GPa": 6.5, "kinetic_energy_and_motion": "Mn 47%, O 37%, V 16%; stretches Mn–O"}, {"frequency_cm-1": 307, "symmetry": "Au", "allowed_in": "neither Raman nor infrared", "gruneisen_parameter": 1.08, "slope_cm-1_per_GPa": 3.0, "kinetic_energy_and_motion": "O 94%; turns VO₄ groups"}, {"frequency_cm-1": 314, "symmetry": "B1u", "allowed_in": "infrared", "gruneisen_parameter": 0.22, "slope_cm-1_per_GPa": 0.6, "kinetic_energy_and_motion": "O 79%, V 17%; bends VO₄ groups"}, {"frequency_cm-1": 319, "symmetry": "B2u", "allowed_in": "infrared", "gruneisen_parameter": 0.22, "slope_cm-1_per_GPa": 0.6, "kinetic_energy_and_motion": "O 74%, V 19%; bends VO₄ groups"}, {"frequency_cm-1": 321, "symmetry": "Ag", "allowed_in": "Raman", "gruneisen_parameter": 0.47, "slope_cm-1_per_GPa": 1.3, "kinetic_energy_and_motion": "O 99%; bends VO₄ groups"}, {"frequency_cm-1": 333, "symmetry": "B1g", "allowed_in": "Raman", "gruneisen_parameter": 1.17, "slope_cm-1_per_GPa": 3.5, "kinetic_energy_and_motion": "O 85%; bends VO₄ groups"}, {"frequency_cm-1": 333, "symmetry": "B1u", "allowed_in": "infrared", "gruneisen_parameter": 0.8, "slope_cm-1_per_GPa": 2.4, "kinetic_energy_and_motion": "O 76%; bends VO₄ groups"}, {"frequency_cm-1": 348, "symmetry": "B3g", "allowed_in": "Raman", "gruneisen_parameter": 0.88, "slope_cm-1_per_GPa": 2.7, "kinetic_energy_and_motion": "O 95%; bends VO₄ groups"}, {"frequency_cm-1": 349, "symmetry": "B3u", "allowed_in": "infrared", "gruneisen_parameter": 0.83, "slope_cm-1_per_GPa": 2.6, "kinetic_energy_and_motion": "O 93%; bends VO₄ groups"}, {"frequency_cm-1": 378, "symmetry": "B3g", "allowed_in": "Raman", "gruneisen_parameter": 0.55, "slope_cm-1_per_GPa": 1.9, "kinetic_energy_and_motion": "O 90%; bends VO₄ groups"}, {"frequency_cm-1": 384, "symmetry": "Au", "allowed_in": "neither Raman nor infrared", "gruneisen_parameter": 0.8, "slope_cm-1_per_GPa": 2.7, "kinetic_energy_and_motion": "O 100%; bends VO₄ groups"}, {"frequency_cm-1": 388, "symmetry": "Ag", "allowed_in": "Raman", "gruneisen_parameter": 0.47, "slope_cm-1_per_GPa": 1.6, "kinetic_energy_and_motion": "O 96%; bends VO₄ groups"}, {"frequency_cm-1": 392, "symmetry": "B2u", "allowed_in": "infrared", "gruneisen_parameter": 0.5, "slope_cm-1_per_GPa": 1.7, "kinetic_energy_and_motion": "O 87%; bends VO₄ groups"}, {"frequency_cm-1": 398, "symmetry": "B1g", "allowed_in": "Raman", "gruneisen_parameter": 1.0, "slope_cm-1_per_GPa": 3.5, "kinetic_energy_and_motion": "O 89%; bends VO₄ groups"}, {"frequency_cm-1": 407, "symmetry": "B3u", "allowed_in": "infrared", "gruneisen_parameter": 0.83, "slope_cm-1_per_GPa": 3.0, "kinetic_energy_and_motion": "O 88%; bends VO₄ groups"}, {"frequency_cm-1": 409, "symmetry": "B2u", "allowed_in": "infrared", "gruneisen_parameter": 0.8, "slope_cm-1_per_GPa": 2.9, "kinetic_energy_and_motion": "O 85%; bends VO₄ groups"}, {"frequency_cm-1": 412, "symmetry": "B2g", "allowed_in": "Raman", "gruneisen_parameter": 0.64, "slope_cm-1_per_GPa": 2.4, "kinetic_energy_and_motion": "O 92%; bends VO₄ groups"}, {"frequency_cm-1": 428, "symmetry": "B1u", "allowed_in": "infrared", "gruneisen_parameter": 0.86, "slope_cm-1_per_GPa": 3.3, "kinetic_energy_and_motion": "O 94%; bends VO₄ groups"}, {"frequency_cm-1": 431, "symmetry": "B3g", "allowed_in": "Raman", "gruneisen_parameter": 0.35, "slope_cm-1_per_GPa": 1.4, "kinetic_energy_and_motion": "O 89%; bends VO₄ groups"}, {"frequency_cm-1": 432, "symmetry": "Ag", "allowed_in": "Raman", "gruneisen_parameter": 0.45, "slope_cm-1_per_GPa": 1.7, "kinetic_energy_and_motion": "O 91%; bends VO₄ groups"}, {"frequency_cm-1": 438, "symmetry": "B2g", "allowed_in": "Raman", "gruneisen_parameter": 1.05, "slope_cm-1_per_GPa": 4.1, "kinetic_energy_and_motion": "O 96%; bends VO₄ groups"}, {"frequency_cm-1": 455, "symmetry": "Au", "allowed_in": "neither Raman nor infrared", "gruneisen_parameter": 0.77, "slope_cm-1_per_GPa": 3.1, "kinetic_energy_and_motion": "O 93%; bends VO₄ groups"}, {"frequency_cm-1": 658, "symmetry": "Ag", "allowed_in": "Raman", "gruneisen_parameter": 0.9, "slope_cm-1_per_GPa": 5.3, "kinetic_energy_and_motion": "O 63%, V 37%; stretches V–O antisymmetrically"}, {"frequency_cm-1": 659, "symmetry": "B1u", "allowed_in": "infrared", "gruneisen_parameter": 0.87, "slope_cm-1_per_GPa": 5.1, "kinetic_energy_and_motion": "O 65%, V 34%; stretches V–O antisymmetrically"}, {"frequency_cm-1": 668, "symmetry": "B2u", "allowed_in": "infrared", "gruneisen_parameter": 0.9, "slope_cm-1_per_GPa": 5.3, "kinetic_energy_and_motion": "O 68%, V 32%; stretches V–O antisymmetrically"}, {"frequency_cm-1": 695, "symmetry": "B3g", "allowed_in": "Raman", "gruneisen_parameter": 0.71, "slope_cm-1_per_GPa": 4.4, "kinetic_energy_and_motion": "O 77%, V 22%; stretches V–O"}, {"frequency_cm-1": 768, "symmetry": "B1g", "allowed_in": "Raman", "gruneisen_parameter": 0.39, "slope_cm-1_per_GPa": 2.7, "kinetic_energy_and_motion": "O 64%, V 36%; stretches V–O antisymmetrically"}, {"frequency_cm-1": 783, "symmetry": "B3u", "allowed_in": "infrared", "gruneisen_parameter": 0.31, "slope_cm-1_per_GPa": 2.1, "kinetic_energy_and_motion": "O 64%, V 36%; stretches V–O antisymmetrically"}, {"frequency_cm-1": 784, "symmetry": "B1u", "allowed_in": "infrared", "gruneisen_parameter": 0.81, "slope_cm-1_per_GPa": 5.6, "kinetic_energy_and_motion": "O 70%, V 30%; stretches V–O antisymmetrically"}, {"frequency_cm-1": 787, "symmetry": "B2g", "allowed_in": "Raman", "gruneisen_parameter": 0.36, "slope_cm-1_per_GPa": 2.5, "kinetic_energy_and_motion": "O 63%, V 37%; stretches V–O antisymmetrically"}, {"frequency_cm-1": 787, "symmetry": "Ag", "allowed_in": "Raman", "gruneisen_parameter": 0.6, "slope_cm-1_per_GPa": 4.2, "kinetic_energy_and_motion": "O 65%, V 35%; stretches V–O antisymmetrically"}, {"frequency_cm-1": 801, "symmetry": "Au", "allowed_in": "neither Raman nor infrared", "gruneisen_parameter": 0.31, "slope_cm-1_per_GPa": 2.2, "kinetic_energy_and_motion": "O 63%, V 36%; stretches V–O antisymmetrically"}, {"frequency_cm-1": 807, "symmetry": "B2u", "allowed_in": "infrared", "gruneisen_parameter": 0.47, "slope_cm-1_per_GPa": 3.4, "kinetic_energy_and_motion": "O 93%; stretches V–O"}, {"frequency_cm-1": 809, "symmetry": "B3g", "allowed_in": "Raman", "gruneisen_parameter": 0.74, "slope_cm-1_per_GPa": 5.3, "kinetic_energy_and_motion": "O 74%, V 26%; stretches V–O antisymmetrically"}, {"frequency_cm-1": 812, "symmetry": "B1u", "allowed_in": "infrared", "gruneisen_parameter": 0.2, "slope_cm-1_per_GPa": 1.5, "kinetic_energy_and_motion": "O 93%; stretches V–O"}, {"frequency_cm-1": 815, "symmetry": "Ag", "allowed_in": "Raman", "gruneisen_parameter": 0.29, "slope_cm-1_per_GPa": 2.1, "kinetic_energy_and_motion": "O 95%; stretches V–O"}, {"frequency_cm-1": 827, "symmetry": "B3g", "allowed_in": "Raman", "gruneisen_parameter": 0.21, "slope_cm-1_per_GPa": 1.6, "kinetic_energy_and_motion": "O 83%, V 17%; stretches V–O"}, {"frequency_cm-1": 860, "symmetry": "B2u", "allowed_in": "infrared", "gruneisen_parameter": 0.3, "slope_cm-1_per_GPa": 2.3, "kinetic_energy_and_motion": "O 72%, V 27%; stretches V–O antisymmetrically"}], "bulk_modulus_GPa": 112, "percent_change_of_axes_for_1_percent_of_volume": {"a": 0.4, "b": 0.29, "c": 0.31}}, "measured": ["Measured: bulk modulus 116 GPa (high-pressure XRD to 12 GPa)."], "structure": {"cell": {"a": 6.223, "b": 11.736, "c": 8.473}, "sites": [["Mn", "4a", 0, 0, 0], ["Mn", "8e", 0.25, 0.1365, 0.25], ["V", "8f", 0, 0.121, 0.6188], ["O", "8f", 0, 0.0018, 0.7499], ["O", "8f", 0, 0.2466, 0.7235], ["O", "16g", 0.2239, 0.1173, 0.5027]], "relaxed_in": "r²SCAN+U (U = 1.7 eV on Mn and 1 eV on V)", "starting_structure": "a measured one from the Crystallography Open Database"}, "ground_state": {"method": "r²SCAN+U", "program": "dft", "energy_above_hull_meV_per_atom": 0, "magnetic_order": "ferrimagnetic", "kind_of_order_is_decided_in_this_method": false}, "notes_on_the_results": {"notes": ["A separate calculation of its harmonic spectrum, by frozen waves, found no imaginary mode at its own wavevectors.", "The remaining notes are on the crystal's structure and ground state.", "The magnetic order is undecided, since the lowest states are too close to rank with confidence.", "The gap depends on the order: in r²SCAN+U and on the same k-points, another state, with opposed spins and no net moment, has a gap that is 0.27 eV wider."]}, "run_times": {"this_property": ["r²SCAN+U relaxation in a fixed cell, 6 runs (26 atoms, 144 k-points, spin-polarised): from 37 s (3 steps) to 82 s (5 steps) on 16 vCPUs (AMD EPYC), summing to 5.8 min.", "r²SCAN+U finite-difference Γ-point phonons with their ground state, 3 runs (26 atoms, 72 k-points, spin-polarised): 7.3 to 8.4 min each on 16 vCPUs (AMD EPYC), summing to 24 min.", "Together these used 8.0 vCPU-hours."]}}